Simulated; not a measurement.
{"formula": "Sr8RhSi2O14", "space_group": "C2", "property": "refractive index and optical absorption", "method": {"name": "r²SCAN by independent particles, moved to HSE06's gap, without excitons, local fields, phonons or spin–orbit coupling", "program": "dft", "known_error": "We have no test on magnets, and in our tests on 54 other crystals with direct gaps over 1.2 eV, it missed the refractive index measured below the gap by 3% on average."}, "notes": ["The onsets share the error of HSE06's gap. In our one test on a magnet of a 4d or 5d metal HSE06's gap was about 2 eV wider than the measured one, and in 44 magnetic insulators of 3d metals it missed by 0.7 eV on average.", "The remaining notes are on the crystal's structure and ground state.", "r²SCAN can choose the wrong magnetic order, or give one to a crystal that really has none."], "caution": "Some of these results are doubtful; see the notes after them.", "values": {"refractive_index_at_long_wavelengths": 1.87, "electronic_permittivity": 3.49, "refractive_index_at_589_nm": 1.93, "refractive_index_at_589_nm_by_polarisation": {"at 15° from c": 1.86, "at 35° from a": 1.94, "along b": 1.99}, "birefringence_at_long_wavelengths": 0.056, "birefringence_at_589_nm": 0.135, "abbe_number": null, "onset_of_direct_absorption_at_1_per_μm_eV": 2.65, "onset_above_band_gap_eV": 0.61, "onset_of_direct_absorption_at_10_per_μm_eV": 2.69, "direct_absorption_at_589_nm_per_μm": 0.12, "efficiency_of_an_ideal_solar_cell_0.5_μm_thick_by_direct_absorption_percent": 5.0}, "structure": {"cell": {"a": 18.877, "b": 5.698, "c": 7.205, "beta": 110.23}, "sites": [["Sr", "4c", 0.0236, 0, 0.7987], ["Sr", "4c", 0.0908, 0.4817, 0.4563], ["Sr", "4c", 0.1654, 0.4992, 0.9897], ["Sr", "4c", 0.1849, 0.9949, 0.2896], ["Rh", "2a", 0, 0.501, 0], ["Si", "4c", 0.1737, 0.9726, 0.7063], ["O", "4c", 0.0386, 0.5042, 0.7549], ["O", "4c", 0.0775, 0.2596, 0.1345], ["O", "4c", 0.0773, 0.7383, 0.1336], ["O", "4c", 0.0908, 0.0212, 0.5383], ["O", "4c", 0.1742, 0.0292, 0.9283], ["O", "4c", 0.1965, 0.697, 0.6997], ["O", "4c", 0.2364, 0.1366, 0.6587]], "relaxed_in": "r²SCAN", "starting_structure": "a guess, made by putting other elements into another crystal's structure, and relaxing or resizing it with learned potentials"}, "ground_state": {"method": "r²SCAN", "program": "dft", "energy_above_hull_meV_per_atom": 1, "magnetic_order": "antiferromagnetic"}, "notes_on_the_results": {"notes": ["Every transition is moved up by 1.46 eV, which makes the least direct gap 2.04 eV, as in HSE06. That is also its band gap.", "The transition across r²SCAN's least direct gap is forbidden or nearly so: its Kane energy 2|p|²/m is under 0.01 eV. No transition at that point up to 3.0 eV higher has a mean Kane energy of 1 eV.", "Direct absorption that is under 1 per μm, but can still matter in a thick piece, begins at the least direct gap of 2.04 eV.", "Some polarisation reaches 1 per μm at 2.64 eV, but from 2.84 to 3.17 eV none does, and only at 3.72 eV do they all. The first polarisation lies along b and the last at 20° from c, 88° apart. In between, the strongest absorption falls back to 0.00 per μm, at 2.97 eV.", "Up to 9 eV, the mean ε₂, smoothed, has 7 peaks, of which the lowest in energy and the most prominent are 0.90 at 2.7 eV, 0.73 at 4.3 eV, 2.1 at 6.5 eV and 2.6 at 7.9 eV.", "Light of 589 nm lies above the direct gap, so the index there is the real part of a complex one, which we haven't tested and which can change fast with the wavelength. The mean index rises by 0.1235 from 656 to 486 nm, for an Abbe number of 7.5, which doesn't count, since the crystal absorbs at or near those wavelengths.", "Sunlight (AM1.5G) offers 13.6 mA/cm² above the band gap of 2.04 eV, of which a film 500 nm thick on a mirror, with no reflection at its front, absorbs 3.2. With only the radiative loss of a perfect absorber with that gap, a film's efficiency would be 5.0%. That is as uncertain as the absorption near the edge.", "The shift exceeds the gap that it corrects, so the strength of the absorption near the edge is uncertain. Where that absorption is strong, the index is uncertain too, even at long wavelengths. In a magnet one shift for all transitions is crude, and those within an ion's own shell, which colour many such crystals, are missing.", "A weaker band lies below the main absorption, and the onset at 1 per μm may be either's.", "HSE06 can hold up moments and open a false gap in a compound of a 4d or 5d metal that is really a metal, as many ruthenates and molybdates are.", "The remaining notes are on the crystal's structure and ground state.", "Without a U, the gap in r²SCAN of a compound with moments on an open d shell can be several times too narrow.", "The ground state leaves out spin–orbit coupling, which is strong on Rh, and can change or remove the moments, and with them the order and any gap."]}, "run_times": {"this_property": ["HSE06 single point with band energies (50 atoms, 12 k-points, bands at 6 k-points, spin-polarised): 2.8 min on 32 vCPUs (AMD EPYC).", "r²SCAN single point with independent-particle optics, 2 runs (50 atoms, 60 k-points, spin-polarised): 3.8 min (1 k-point for the optics, 154 empty bands) and 2.5 h (243 empty bands) on 16 vCPUs (AMD EPYC).", "Together these used 42 vCPU-hours."]}}